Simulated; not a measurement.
{"formula": "Ba2CuUS5", "space_group": "Cmc2_1", "property": "band gap", "method": {"name": "HSE06, without phonons or spin–orbit coupling", "program": "dft", "known_error": "We have no test on such magnets, and in our tests on four magnetic dioxides of actinides HSE06 missed the measured gap by 0.3 eV on average."}, "notes": ["Whether the gap is direct is judged in the zone of the magnetic cell, which is twice as large as the crystal's primitive cell and folds its bands.", "HSE06 with spin–orbit coupling isn't set up here for magnets.", "Spin–orbit coupling, which is left out, splits a partly filled f shell, and may change this gap markedly.", "The remaining notes are on the crystal's structure and ground state.", "A partly filled 5f shell has several states in r²SCAN, and a calculation can end in one that is up to 0.1 eV per atom above the lowest, with another gap and another ranking of the magnetic orders.", "The ground state's moments on uranium are the spins alone, without the orbital moments that spin–orbit coupling brings. The real moments on uranium, and their order, may be quite different, or they may vanish.", "r²SCAN puts the filled 5f levels of uranium too high and the empty ones too low, so the real gap may be much wider than r²SCAN's.", "The ground state's band edges weren't searched for again with spin–orbit coupling, so its gap with that may be too wide. The ground state's two gaps alone don't show whether spin–orbit coupling has inverted the bands.", "r²SCAN+rVV10 can choose the wrong magnetic order, or give one to a crystal that really has none."], "structure": {"cell": {"a": 4.103, "b": 17.442, "c": 12.753}, "sites": [["Ba", "4a", 0, 0.1133, 0], ["Ba", "4a", 0, 0.1171, 0.361], ["Cu", "4a", 0, 0.4355, 0.2676], ["U", "4a", 0, 0.1935, 0.6735], ["S", "4a", 0, 0.0481, 0.6772], ["S", "4a", 0, 0.3004, 0.0358], ["S", "4a", 0, 0.3057, 0.3126], ["S", "4a", 0, 0.3409, 0.6794], ["S", "4a", 0, 0.4999, 0.4218]], "relaxed_in": "r²SCAN+rVV10", "starting_structure": "a calculated one from the Alexandria database"}, "values": {"band_gap_eV": 1.09, "gap_type": "indirect", "least_direct_gap_eV": 1.16, "band_gap_with_spin_orbit_eV": null}, "ground_state": {"method": "r²SCAN+rVV10", "program": "dft", "energy_above_hull_meV_per_atom": 7, "band_gap_eV": 0.2, "band_gap_with_spin_orbit_eV": 0.11, "magnetic_order": "antiferromagnetic"}, "run_times": {"this_property": ["HSE06 single point with band energies, 2 runs (36 atoms, 8 k-points, bands at 4 k-points, spin-polarised): 31 to 40 min each on 32 vCPUs (Intel Xeon).", "PBEsol+U single point, 2 runs (36 atoms, 4 k-points, spin-polarised): 63 s to 6.6 min each on 4 vCPUs (Intel Xeon).", "PBEsol+U search for the lowest filling of the orbitals (36 atoms, 4 k-points, spin-polarised, light settings): 2.6 min on 4 vCPUs (Intel Xeon).", "Together these used 38 vCPU-hours."]}}